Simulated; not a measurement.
{"formula": "As2Se3", "space_group": "P2_1/c", "property": "point defect", "of": {"defect": "F on Se's site", "site": ["Se", "4e", 0.1291, 0.6195, 0.5972]}, "method": {"name": "HSE06 supercell at one k-point, with the atoms relaxed from where r²SCAN+rVV10 left them after a search in PBEsol, and corrected for its size, with r²SCAN+rVV10's changes of energy in a larger supercell of 120 atoms", "program": "VASP 6.6.1, with our DFT code for the band gap and the permittivities, and pydefect 0.10.1 for the correction", "known_error": "Twenty donors' levels were 0.13 eV from measured ones on average, but the eight deeper than 0.1 eV were 0.3 off and the worst 1.2; those tests had no larger supercell and no relaxation in the hybrid."}, "notes": ["Only the nearest neighbours are listed, so longer bonds may be left out. An element's sites are numbered in the order in which the structure lists them.", "The remaining notes are on the crystal's structure and ground state.", "The gap in r²SCAN+rVV10 is typically 20 to 30% too narrow, by our tests."], "structure": {"cell": {"a": 4.327, "b": 10.001, "c": 12.799, "beta": 109.23}, "sites": [["As", "4e", 0.1074, 0.1756, 0.4892], ["As", "4e", 0.374, 0.1972, 0.7646], ["Se", "4e", 0.1291, 0.6195, 0.5972], ["Se", "4e", 0.3164, 0.0914, 0.3468], ["Se", "4e", 0.4409, 0.7022, 0.3782]], "relaxed_in": "r²SCAN+rVV10", "starting_structure": "a measured one from the Crystallography Open Database"}, "values": {"host_band_gap_eV": 2.07, "stable_charges": [1, 0, -1], "transition_levels": [{"charges": "+1/0", "above_valence_band_eV": 1.06, "below_conduction_band_eV": 1.01}, {"charges": "0/-1", "above_valence_band_eV": 1.38, "below_conduction_band_eV": 0.69}], "capture_of_a_carrier": {"charge_before": 0, "captures": "hole", "zero_phonon_line_eV": 1.06, "relaxation_energy_eV": 0.57, "mean_phonon_energy_meV": 17, "huang_rhys_factor": 34.1, "classical_barrier_to_nonradiative_capture_eV": 0.11, "emission_peak_if_radiative_eV": 0.49, "emission_width_at_300_K_eV": 0.41}}, "ground_state": {"method": "r²SCAN+rVV10", "program": "our DFT code", "energy_above_hull_meV_per_atom": 0, "magnetic_order": "none"}, "notes_on_the_results": {"notes": ["Charges from +1 to −1 were calculated, in a supercell of 60 atoms whose images lie 10.0 Å apart. There, at one mean-value k-point, away from Γ, VASP relaxed 29 defect structures with PBEsol, and then, with r²SCAN+rVV10, the best at each charge that the defect held. A relaxation stops, often at its first step in the second functional, once it is predicted to gain under 4 meV more in the first or 8 meV in the second, and that gain is counted. One that runs out of steps may have up to 50 meV left. The size correction (after Kumagai and Oba) uses a static permittivity of 7.4 to 14.9 by axis. Each of three sites of Se had its own search through the charges. The numbers here are for the site Se1, on which the defect costs least in r²SCAN+rVV10, to within 0.05 eV, at a charge of 0.", "VASP then relaxed the perfect cell and three of the defect's structures in HSE06, on the same lattice but without dispersion forces. The perfect cell's atoms moved by up to 0.04 Å, which gained 0.14 eV, and the defect's structures were given the same moves beforehand. The valence-band top is the perfect cell's highest level, moved by r²SCAN's step from its k-point to the true top. The gap of 2.07 eV is HSE06's by our DFT code on r²SCAN's structure, plus the 0.07 eV by which relaxing widened it at the cell's k-point.", "With r²SCAN+rVV10, VASP also relaxed the states that are stable or nearly so in a larger supercell, of 120 atoms whose images lie 15.7 Å apart, and corrected them likewise. That changed their energies by +0.03 eV at +1, +0.02 eV at 0 and +0.09 eV at −1. HSE06 wasn't run in that cell, and its energies at those charges are given the same changes.", "As the Fermi level rises through the gap, the defect's charge goes from +1 to 0, then −1. (+1/0) lies 1.06 eV above the valence-band top and 1.01 eV below the conduction-band bottom. (0/−1) lies 1.38 eV above the valence-band top and 0.69 eV below the conduction-band bottom.", "Counting from the valence-band top, the study from r²SCAN+rVV10's energies, in HSE06's gap of 2.00 eV on r²SCAN's structure, has (+1/0) at 0.96 eV; (0/−1) at 1.22 eV.", "At a charge of +1, it has 1 As at 1.78 Å, where Se had 2 As at 2.38 to 2.41 Å (of which 1 As is now 3.38 Å away), and lies 0.7 Å off the site, and one As atom has moved 0.8 Å away from the defect's site. At a charge of 0, with one unpaired electron and 72% of the atoms' spin on one As, it has 1 As at 1.78 Å, where Se had 2 As at 2.38 to 2.41 Å (of which 1 As is now 2.93 Å away), and lies 0.7 Å off the site. At a charge of −1, it has 1 As at 1.83 Å, where Se had 2 As at 2.38 to 2.41 Å (of which 1 As is now 3.06 Å away), and lies 1.4 Å off the site, and one As atom has moved 1.3 Å towards the defect's site.", "The defect's own relaxation in HSE06 gained 0.04 eV at +1, 0.02 eV at 0 and 0.03 eV at −1.", "At a charge of 0 the defect can capture a hole from the valence-band top, which frees 1.06 eV. The atoms then move, by 8.3 amu^½ Å in mass-weighted distance, and give 0.57 eV to phonons, so the emission peaks at 0.49 eV. Of that relaxation, 0.07 eV is the correction for the cell's size, mostly for the ions' polarisation beyond it. The motion and its forces are only those within the cell. By the forces that set off that motion, the phonons' mean energy is 17 meV, and so the Huang–Rhys factor is 34. That makes the band 0.23 eV wide at half its height in the cold, and 0.41 eV at 300 K. The two states' parabolas cross 0.11 eV up, which is the classical barrier to capture without light. Any error in HSE06's gap passes into these energies. Stiff modes rule the phonons' mean energy, so the Huang–Rhys factor is a lower bound. In our one test, HSE06 put the emission of C in GaN 0.6 eV too low.", "The levels on the other sites are only for information, and are from r²SCAN+rVV10's energies in the first supercell, counted from HSE06's valence-band top. On Se3 it costs 0.09 eV more in mid-gap, and has (+1/0) at 0.97 eV; (0/−1) at 1.37 eV. On Se2 it costs 0.05 eV more in mid-gap, and has (+1/−1) at 0.91 eV."]}, "run_times": {"this_property": ["Our DFT code, r²SCAN single point (20 atoms, 20 k-points): 11 s on 4 vCPUs (AMD EPYC).", "Our DFT code, r²SCAN single point (20 atoms, 84 k-points): 28 s on 16 vCPUs (Intel Xeon).", "Our DFT code, r²SCAN single point with band energies, 4 runs (20 atoms): from 7 s (48 k-points, bands at 4 k-points) to 19 s (20 k-points, bands at 61 k-points) on 16 vCPUs, summing to 57 s.", "Our DFT code, HSE06 single point with band energies (20 atoms, 24 k-points, bands at 6 k-points): 3.5 min on 32 vCPUs (AMD EPYC).", "Our DFT code, r²SCAN DFPT Γ-point phonons, permittivity and Born charges with their ground state (20 atoms, 45 k-points, 140-point k-mesh for the density and further k-points of its own for the field's response): 4.2 min on 16 vCPUs (AMD EPYC).", "pydefect, finite-size charge corrections, 35 runs: 2 to 4 s each on 4 vCPUs, summing to 82 s.", "Its runs, timed or not, include those on the perfect crystal, and the semilocal search for the defect's structures."]}}